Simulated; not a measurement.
{"formula": "NaVO2F2", "space_group": "P2_1", "property": "point defect", "of": {"defect": "interstitial F"}, "method": {"name": "r²SCAN supercell at one k-point, searched from several starting structures in PBEsol, relaxed in VASP, given its energies by single points in our DFT code, corrected for its size, and set against HSE06's band edges", "program": "VASP 6.6.1 for the supercells' structures, with our DFT code for their energies, our DFT code for the band edges and the permittivity, and pydefect 0.10.1 for the correction", "known_error": "This sort of defect wasn't checked systematically, but donors' levels deeper than 0.1 eV were 0.4 eV from measured ones on average, and anion vacancies' 0.6 eV; formation energies were 0.5 eV off for Schottky and Frenkel pairs, nearly all in halides, and a like calculation of neutral oxygen vacancies was 0.8 eV off. All those tests but the oxygen vacancies' had VASP's energies for the supercells, and not our DFT code's. The cells weren't relaxed again in our DFT code, which would usually change the energies only slightly. A capture's relaxation and emission peak are more sensitive to that."}, "notes": ["Charges from +3 to −1 were calculated, in a supercell of 72 atoms whose images lie 9.5 Å apart. There, at one mean-value k-point, away from Γ, VASP relaxed 16 defect structures with PBEsol, and then, with r²SCAN, the best at each charge that the defect held. A relaxation stops, often at its first step in the second functional, once it is predicted to gain under 4 meV more in the first or 8 meV in the second, and that gain is counted. One that runs out of steps may have up to 50 meV left. The size correction (after Kumagai and Oba) uses a static permittivity of 6 to 23 by axis.", "The remaining notes are on the crystal's structure and ground state.", "In a chromate or an alkali metal's vanadate, the gap in r²SCAN can be too wide, as four were by 15 to 23% in our tests."], "caution": "Some of these results are doubtful; see the notes after them.", "structure": {"cell": {"a": 6.38, "b": 3.532, "c": 7.151, "beta": 109.55}, "sites": [["Na", "2a", 0.1294, 0, 0.2143], ["V", "2a", 0.3638, 0.0394, 0.7854], ["O", "2a", 0.2162, 0.0427, 0.5582], ["O", "2a", 0.4065, 0.5116, 0.8598], ["F", "2a", 0.1237, 0.9988, 0.8873], ["F", "2a", 0.3587, 0.4985, 0.2423]], "relaxed_in": "r²SCAN", "starting_structure": "a measured one from the Crystallography Open Database"}, "values": {"host_band_gap_eV": 3.86, "stable_charges": null, "transition_levels": [{"charges": "+2/+1", "above_valence_band_eV": null, "below_conduction_band_eV": null}, {"charges": "+1/-1", "above_valence_band_eV": null, "below_conduction_band_eV": null}], "formation_energy_with_fermi_level_at_valence_band_top_eV": {"+3": -0.97, "+2": -1.59, "+1": null, "0": 2.98, "-1": 4.63}, "formation_energy_with_fermi_level_in_mid_gap_eV": null, "growth_for_these_energies": {"favours_the_defect": "most", "chemical_potentials_from_elements_at_0_K_eV": {"F": -2.58}, "in_equilibrium_with": ["O₂ gas at 1000 K and 1 bar", "solid NaVOF₄ (structure by analogy)"]}, "opposite_growth": {"chemical_potentials_from_elements_at_0_K_eV": {"F": -2.92}, "in_equilibrium_with": ["solid V₆O₁₃ from the Materials Project", "solid Na₅V₁₂O₃₂ from the Materials Project", "solid Na₂VOF₄ from the Materials Project"], "adds_to_formation_energy_eV": 0.34}, "unpaired_electrons": {"+2": 1, "+1": 0, "-1": 0}, "capture_of_a_carrier": {"charge_before": 0, "captures": "electron", "zero_phonon_line_eV": 2.21, "relaxation_energy_eV": null, "mean_phonon_energy_meV": null, "huang_rhys_factor": null, "classical_barrier_to_nonradiative_capture_eV": null, "emission_peak_if_radiative_eV": null, "emission_width_at_300_K_eV": null}}, "ground_state": {"method": "r²SCAN", "program": "our DFT code", "energy_above_hull_meV_per_atom": 0, "magnetic_order": "none"}, "notes_on_the_results": {"notes": ["Aligned by the mean electrostatic potential, HSE06's valence-band top lies 0.72 eV below r²SCAN's, and its conduction-band bottom 0.56 eV above r²SCAN's, whose gap is 2.57 eV with the supercell's settings. Unless it is said below, a deep level stays put while those edges move, so its depth changes by that edge's shift.", "The formation energies and levels are from single points in our DFT code with r²SCAN, at the same k-point, on the structures that VASP relaxed: the perfect cell's and the defect's at charges of +3, +2, +1, 0 and −1. The elements' energies are our DFT code's too, as the chemical potentials are. The structures, the spins, the orbitals that decide which states count and the relaxation that follows a capture are VASP's. So are r²SCAN's own gap and band edges above, and the energy by which the perfect crystal traps a carrier, which therefore compares only roughly with the energies here.", "At a charge of −1, it has 1 V at 1.89 Å, 1 F at 2.27 Å and 1 Na at 2.41 Å. At a charge of +2, with one unpaired electron and 87% of the atoms' spin on two O, it has 1 V at 1.88 Å, and one O atom has moved 1.3 Å away from it.", "At a charge of +1 it or the atoms near it can rearrange, but the best such structure that was found misses being stable by 0.61 eV where it comes nearest: it has 1 O at 1.44 Å.", "From its element at 0 K, whatever else that would form, it costs 2.58 eV less.", "At a charge of 0 the defect can capture an electron from the conduction-band bottom, which frees 2.21 eV. The energy that the atoms then give to phonons is uncertain, since before they move the captured carrier may lie partly in a band, so it isn't given, and nor is what follows from it. Any error in HSE06's gap passes into these energies. This capture is at the level (0/−1), 1.65 eV above the valence-band top and 2.21 eV below the conduction-band bottom. That isn't among the levels above, since the state at a charge of 0 misses being stable by 0.42 eV where it comes nearest. In that state, with one unpaired electron and 87% of the atoms' spin on one O and one F, it has 1 V at 2.01 Å, 2 O at 2.01 to 2.43 Å, 1 F at 2.32 Å and 1 Na at 2.49 Å. The electron is taken from its band's edge, though by this method it first traps itself in this crystal, by 0.77 eV, which would lower the zero-phonon line by as much.", "The closed shell at a charge of +1 came out unstable beside a stable open one, from whose structure it wasn't started. So a lower form or spin of it may have been missed, and its energy and levels aren't settled. That charge may be the lowest in mid-gap, so the energy there isn't settled.", "These numbers aren't settled, and are only for information. The charges that came out stable are +2 and −1. With the Fermi level at the valence-band top, the formation energy came out at 1.10 eV at a charge of +1. Counted from the valence-band top, the runs put the level (+2/−1) at 2.08 eV. In mid-gap the formation energy came out at 2.27 eV.", "F₂ and O₂ are taken as no richer than at 1000 K and 1 bar, and all else is at 0 K. With the Fermi level less than 0.80 eV above the valence-band top its energy is below zero, so it would form until it had pushed the Fermi level back.", "The size correction reaches 1.5 eV, so the energy at a charge of +3 is less sure. Each charge's spin was chosen at a k-point that splits degenerate levels, and in PBEsol unless another came close there, so a higher one may be the true one. Only its likeliest places were calculated, so a lower one may have been missed. Only the nearest neighbours are listed, so longer bonds may be left out. In such a compound of V, HSE06's gap may be too wide as well as too narrow, and the levels' depths err with it. The edges' error also passes into the formation energies of charged states, and of those with a shallow or localised carrier."]}, "run_times": {"this_property": ["Our DFT code, r²SCAN single point (12 atoms, 60 k-points): 9 s on 4 vCPUs (AMD EPYC).", "Our DFT code, HSE06 single point with band energies (12 atoms, 60 k-points, bands at 4 k-points): 59 s on 16 vCPUs (AMD EPYC).", "Our DFT code, r²SCAN single point with band energies (12 atoms, 128 k-points, bands at 4 k-points): 13 s on 4 vCPUs (AMD EPYC).", "Our DFT code, r²SCAN DFPT Γ-point phonons, permittivity and Born charges with their ground state (12 atoms, 60 k-points, further k-points of its own for the field's response): 30 s on 16 vCPUs (AMD EPYC).", "pydefect, finite-size charge corrections, 22 runs: 3 to 4 s each on 4 vCPUs (AMD EPYC), summing to 70 s.", "Our DFT code, r²SCAN single point, 6 runs (1 k-point): from 14 s (73 atoms, charged cell) to 36 s (73 atoms, spin-polarised) on 4 vCPUs (Intel Xeon), summing to 2.3 min.", "Its runs, timed or not, include those on the perfect crystal, and any on an element, but not those behind its hull of competing phases."]}}